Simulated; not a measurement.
{"formula": "NaCaAs", "space_group": "F-43m", "property": "band gap", "method": {"name": "HSE06, without phonons or spin–orbit coupling, but for the values that name the coupling", "program": "dft", "known_error": "In our tests on 150 semiconductors to which it gave 1 to 4 eV, HSE06 missed the measured gap by 0.3 eV on average, and was up to about 1 eV too narrow in ionic ones."}, "notes": ["HSE06's band edges were sought on its k-mesh, at points where the ground state's bands lie at or near their edges, and where its own levels pointed to a narrower gap. So a place that symmetry doesn't fix is usually taken from those bands, and is only rough.", "Coordinates of k are in the reciprocal axes of the conventional cell."], "caution": "The crystal's structure or ground state is in some doubt; see the notes after the results.", "values": {"band_gap_eV": 2.36, "gap_type": "indirect", "valence_top_at": "near k = (0.4, 0.4, 0)", "conduction_bottom_at": "Γ", "least_direct_gap_eV": 2.42, "least_direct_gap_at": "Γ", "band_gap_with_spin_orbit_eV": 2.32}, "structure": {"cell": {"a": 6.892}, "sites": [["Na", "4a", 0, 0, 0], ["Ca", "4b", 0.5, 0.5, 0.5], ["As", "4c", 0.25, 0.25, 0.25]], "relaxed_in": "r²SCAN+rVV10", "starting_structure": "a calculated one from the Materials Project"}, "ground_state": {"method": "r²SCAN+rVV10", "program": "dft", "energy_above_hull_meV_per_atom": 8, "band_gap_eV": 2.09, "magnetic_order": "none"}, "notes_on_the_results": {"notes": ["The gap with spin–orbit coupling is HSE06's, less the 0.04 eV that the coupling takes from the gap in r²SCAN on this structure.", "The remaining notes are on the crystal's structure and ground state.", "The crystal lies 8 meV per atom above another structure of this formula, one from our own calculations in space group Pnma."]}, "run_times": {"this_property": ["HSE06 single point with band energies (3 atoms, 5×5×5 k-mesh, bands at 4 k-points): 10 s on 16 vCPUs (AMD EPYC).", "r²SCAN single point, 2 runs (3 atoms): 2 s (5×5×5 k-mesh) and 3 s (8×8×8 k-mesh) on 4 vCPUs (AMD EPYC).", "r²SCAN single point with band energies, 3 runs (3 atoms, 5×5×5 k-mesh): from 2 s (bands at 19 k-points) to 4 s (bands at 48 k-points) on 4 vCPUs (AMD EPYC), summing to 9 s.", "r²SCAN+SOC single point with band energies (3 atoms, 5×5×5 k-mesh, with a search for the band edges over many further k-points): 7 s on 4 vCPUs (AMD EPYC).", "Together these used 4.1 vCPU-minutes.", "Of these, the runs added for a study of the band edges with spin–orbit coupling (methods run: r²SCAN, r²SCAN+SOC) used 84 vCPU-seconds.", "A calculation may also rest on runs that weren't added for it."]}}